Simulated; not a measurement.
{"formula": "V3O7", "space_group": "I4/mmm", "property": "magnetic moments under pressure", "method": {"name": "r²SCAN+U (U = 1 eV on V), from cells of slightly less and more volume with the shape and atoms relaxed, at 0 K", "program": "dft", "known_error": "In our tests of r²SCAN on three strongly magnetic metals, the net moment's fall with pressure was within 12% of the measured one in two of them, but three times too small in YFe₂, and in 29 crystals whose d ln m/d ln V was 1 or more, another meta-GGA found no magnetic order in half, and typically differed by a factor of two in the rest."}, "notes": ["The remaining notes are on the crystal's structure and ground state.", "r²SCAN+U can choose the wrong magnetic order, or give one to a crystal that really has none.", "A U can give moments to a compound with one d electron that really has none, as it does the metal SrVO₃, and VO₂, whose ions really pair."], "caution": "The crystal's structure or ground state is in some doubt; see the notes after the results.", "structure": {"cell": {"a": 13.966, "c": 3.577}, "sites": [["V", "2a", 0, 0, 0], ["V", "8h", 0.1829, 0.1829, 0], ["V", "8i", 0.3636, 0, 0], ["O", "2b", 0, 0, 0.5], ["O", "8h", 0.0999, 0.0999, 0], ["O", "8h", 0.2938, 0.2938, 0], ["O", "8j", 0.0939, 0.5, 0], ["O", "16l", 0.093, 0.291, 0]], "relaxed_in": "r²SCAN+U (U = 1 eV on V)", "starting_structure": "a calculated one from the Materials Project"}, "values": {"log_moment_slope_with_log_volume": 0.37, "hydrostatic_bulk_modulus_GPa": 164}, "ground_state": {"method": "r²SCAN+U", "program": "dft", "energy_above_hull_meV_per_atom": 9, "magnetic_order": "ferromagnetic", "kind_of_order_is_decided_in_this_method": false}, "notes_on_the_results": {"notes": ["With 2% less and more volume (steps of 0.02 in ln V), and the shape and atoms relaxed, in the same magnetic order, the pressure changes by +3.48 and −3.08 GPa, which is a bulk modulus of 164 GPa. Each 1% of volume changes a by 0.45% and c by 0.11%.", "The integral of the spin density's size, which is 0.19 μB per atom, changes by −0.93% when squeezed and by +0.56% when stretched, so d ln m/d ln V is 0.37. The net moment doesn't change.", "The remaining notes are on the crystal's structure and ground state.", "Another structure of this formula, one from the Materials Project in space group C2/c, lies 8 meV per atom below the crystal.", "The magnetic order is undecided, since the lowest states are too close to rank with confidence.", "The gap depends on the order: in r²SCAN+U and on the same k-points, another state, with opposed spins and no net moment, has a gap of 0.62 eV.", "The ground state's Fermi level lies about 1.1 eV above a gap of about 0.6 eV, with 3 electrons between them for every 30 atoms.", "The crystal comes out as a metal with its U, which suits insulators: a U favours moments, and an order of charges or orbitals that would open a gap can be missed."]}, "run_times": {"this_property": ["r²SCAN+U relaxation in a fixed cell, 8 runs (30 atoms, 320 k-points, spin-polarised): from 65 s to 6.3 min (both of those: 3 steps) on 16 vCPUs, summing to 20 min."]}}